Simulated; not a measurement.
{"formula": "ScAuSn", "space_group": "F-43m", "property": "Seebeck coefficient against doping and temperature", "of": {"carriers": "electrons"}, "method": {"name": "Boltzmann equation at a constant relaxation time, on HSE06's bands with spin–orbit coupling, as our own script fitted them to its levels and r²SCAN's", "program": "The DFT code and BoltzTraP2 26.3.1", "known_error": "In our tests on five undoped semimetals at 300 K, it had the wrong sign in two, and missed the measured coefficients by 8 to 79 μV/K, while it gave another, Fe₂VAl, a false gap of about 1 eV. In later tests with the DFT code on ScAs and WSi₂, whose bands overlap by over 1 eV, it had the right signs, and missed their small coefficients by up to 7 μV/K. In our tests on 16 doped crystals with gaps under 1 eV in r²SCAN, it missed 66 measured coefficients by 20 μV/K in the median, and nine in ten by under 70."}, "notes": ["BoltzTraP2 interpolated the bands from 140 k-points that symmetry leaves distinct, and misses further points near the edges by about 1 meV.", "Each mass is that of one parabolic band with as many electrons and the same conductivity or Seebeck coefficient. Those are of the electrons alone, and count the undoped crystal's own among them.", "While one sign of carrier conducts, the coefficient depends on how the relaxation time changes with energy, and not on its length. The second set of values has scattering in proportion to the density of states, which in doped crystals missed measurements by more, nearly always falling short, and sometimes had the wrong sign.", "The highest power factor is sought among the dopings of 10¹⁷ to 10²¹ per cm³ that give the coefficient the carriers' own sign, and leave the Fermi level within 0.5 eV of the gap.", "Doping only moves the Fermi level in the static crystal's bands, which is crude at 10²¹ per cm³. Phonon drag and polarons are left out, and whether the crystal can be so doped or so heated isn't calculated.", "The remaining notes are on the crystal's structure and ground state.", "In an intermetallic compound, boride, carbide or silicide of a transition metal, the gap in r²SCAN can be too wide as well as too narrow.", "With spin–orbit coupling a gap in r²SCAN is usually too narrow, so it needn't be nearer the real one than the gap without."], "caution": "Some of these results are doubtful; see the notes after them.", "structure": {"cell": {"a": 6.464}, "sites": [["Sc", "4a", 0, 0, 0], ["Au", "4c", 0.25, 0.25, 0.25], ["Sn", "4b", 0.5, 0.5, 0.5]], "relaxed_in": "r²SCAN", "starting_structure": "a measured one from the Crystallography Open Database"}, "values": {"net_doping_per_cm3": [1e+18, 1e+19, 1e+20, 1e+21], "seebeck_coefficient_microvolt_per_K": {"300 K": [-182, -329, -155, -39], "600 K": [-39, -114, -216, -76], "900 K": [-34, -56, -184, -108]}, "seebeck_coefficient_with_scattering_by_density_of_states_microvolt_per_K": {"300 K": [9, -276, -122, -22], "600 K": [71, 12, -162, -46], "900 K": [52, 37, -91, -69]}, "conductivity_over_relaxation_time_1e18_per_ohm_m_s": {"300 K": [0.14, 0.58, 5.8, 53], "600 K": [1.7, 1.8, 5.8, 52], "900 K": [5.0, 5.0, 7.4, 51]}, "undoped_seebeck_coefficient_microvolt_per_K": {"300 K": -21, "600 K": -30, "900 K": -31}, "undoped_seebeck_coefficient_with_scattering_by_density_of_states_microvolt_per_K": {"300 K": 148, "600 K": 77, "900 K": 53}, "undoped_conductivity_over_relaxation_time_1e18_per_ohm_m_s": {"300 K": 0.13, "600 K": 1.7, "900 K": 5.0}, "undoped_carriers_of_each_sign_per_cm3": {"300 K": 1.1e+18, "600 K": 1.5e+19, "900 K": 4.6e+19}, "fermi_level_above_the_conduction_band_bottom_eV": {"300 K": [-0.09, -0.04, 0.04, 0.25], "600 K": [-0.11, -0.09, 0.0, 0.25], "900 K": [-0.12, -0.11, -0.04, 0.23]}, "conductivity_mass_in_electron_masses": {"300 K": [0.5, 0.5, 0.49, 0.53], "600 K": [0.5, 0.5, 0.5, 0.54], "900 K": [0.52, 0.52, 0.52, 0.56]}, "seebeck_mass_in_electron_masses": {"300 K": [1.4, 1.4, 1.4, 1.3], "600 K": [1.4, 1.4, 1.3, 1.3], "900 K": [1.3, 1.3, 1.3, 1.3]}, "highest_power_factor_over_relaxation_time_1e10_W_per_m_K2_s": {"300 K": 14, "600 K": 36, "900 K": 61}, "doping_at_that_power_factor_per_cm3": {"300 K": 1e+20, "600 K": 3e+20, "900 K": 7e+20}, "seebeck_coefficient_at_that_power_factor_microvolt_per_K": {"300 K": -141, "600 K": -138, "900 K": -133}, "gap_of_these_bands_eV": 0.17}, "ground_state": {"method": "r²SCAN", "program": "dft", "energy_above_hull_meV_per_atom": 0, "magnetic_order": "none"}, "notes_on_the_results": {"notes": ["The bands are r²SCAN's, corrected by a fit to HSE06's own levels at 58 k-points. Near the edges the fit misses a point that is left out of it by about 1 meV, on average.", "The bands have a gap of 0.17 eV, against a gap of 0.10 eV in r²SCAN with spin–orbit coupling.", "Within 0.3 eV of their bottom, the conduction bands have minima at X (3 valleys). Valleys with a barrier of under 15 meV between them count as one.", "The undoped crystal's own electrons and holes change the coefficient by 10 μV/K or more up to 10¹⁹ per cm³ at 300 K, up to 10²⁰ at 600 K and up to 10²⁰ at 900 K, and the second set's often at heavier doping and lower temperature too. Those values hang on the gap, and on giving electrons and holes the same relaxation time.", "The undoped values hang on the gap, and the coefficient above all on the assumption that electrons and holes have the same relaxation time. At 300, 600 and 900 K the two sets disagree even in its sign, so the bands alone don't settle it."]}, "run_times": {"this_property": ["r²SCAN+SOC single point with band energies, 7 runs (3 atoms, 7×7×7 k-mesh): from 8 s (bands at 7 k-points) to 17 s (bands at 79 k-points) on 4 vCPUs (AMD EPYC), summing to 83 s.", "Gaussian-process model of a hybrid's correction to the bands, 3 runs: 1 s each on 4 vCPUs (Intel Xeon), summing to 3 s.", "HSE06+SOC single point with band energies, 2 runs (3 atoms, 5×5×5 k-mesh, light settings): 55 s (bands at 20 k-points) and 90 s (bands at 28 k-points) on 16 vCPUs (AMD EPYC).", "BoltzTraP2, band interpolation and Boltzmann transport (3 atoms, 8 bands, 140 irreducible k-points): 13 s on 4 vCPUs (Intel Xeon).", "BoltzTraP2, band interpolation and search for valleys (3 atoms, 8 bands, 140 irreducible k-points): 10 s on 4 vCPUs (Intel Xeon).", "Together these used 46 vCPU-minutes."]}}